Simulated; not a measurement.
{"step": "Ti(CH3CH(CH2)CH3)Br3* → Ti(CH3C(CH2)CH3)Br3* + H*", "abbreviations": {"CH3CH(CH2)CH3": "isobutyl, C4H9"}, "face": "γ-TiAl(110)", "about": "Part of a network of reactions for the thermal atomic layer deposition of TiAl on itself. The slab was cut from the crystal at rev-vdW-DF2's lattice (a = 2.808, c = 4.064 Å), and is 8.4 Å thick, with its lowest 57% of atoms held and Al outermost. Its indices are those of the usual four-atom cell, whose a is √2 times that one. In rev-vdW-DF2 it had the lowest surface energy, by only 1 to 3%, of 8 endings of 5 low-index faces that aren't polar, each in its smallest cell, at chemical potentials midway between those of the film's equilibria with its two neighbouring solids. In rev-vdW-DF2's tests of this slab with Cl, CO and an adatom, a finer k-mesh than the energies' moved an energy of adsorption by up to 0.02 eV (1.3%), a wider cell (where the site was the same) by 0.02 eV (1.4%), and more held layers by 0.09 eV (6.0%), where the percentages are of those energies' mean size. The film is taken to be this form of the crystal, though it may grow in another, or be amorphous. The clean slab has no moment in rev-vdW-DF2, but r²SCAN+rVV10 has a magnetic state that is 5 meV an atom lower, which isn't used.", "method": "Plane-wave PAW DFT in our DFT code. rev-vdW-DF2 made the structures and vibrations, from starts that learned potentials proposed, and r²SCAN+rVV10, optB88-vdW and RPBE are single points on those structures. optB88-vdW is close kin to rev-vdW-DF2, so their agreement shows little, and RPBE has no dispersion, so it binds large fragments too weakly. A star marks what is adsorbed. Each fragment is alone in its cell on a clean face, where a film that grows is crowded and rough. Energies are electronic, with no zero-point energy unless they say so. The slab is Al48Ti36, with its lowest 48 atoms held, in a cell of 1.37 nm² by 27.5 Å, with a dipole correction. Its k-mesh is 2×2 shifted for structures and 3×3 for energies, which are extrapolated from a Gaussian smearing of 0.2 eV. Each energy had a search for lower electronic states. rev-vdW-DF2's also tested for a magnet, and the other methods have spin only where it found one. Wavenumbers are with the slab held still, so by the reduced mass the stretch of a bond to one of its atoms is too low, by up to about half where that atom is much the lighter. Reactants and products are each at their lowest found, and apart, from runs that aren't among those timed here. Atoms count as bonded within 1.22 times the sum of their covalent radii plus 0.1 Å, and hollows of different stacking aren't told apart.", "search": "The learned potential PET-MAD began 18 scans and 40 guesses with the bonds half made, and refined the lowest, which it also tried at 24 other places. Another learned potential climbed from 32 copies of the lowest tops. DFT tried 3 of the lowest paths, and a lower one may exist. Moves between sites and conformers are taken to be faster than the step. One calculator jumped between all these structures, which is the likely cause of any warning on its trajectory's energy.", "known_errors": ["Against 15 barriers of small molecules on Ru, Rh, Ir and NiAl, derived from measurements (three are those of functionals that match molecular beams, one of them RPBE), the mean absolute error was 0.41 eV (46% of the mean size) in rev-vdW-DF2, 0.50 (55%) in r²SCAN+rVV10, 0.35 (39%) in optB88-vdW and 0.16 (18%) in RPBE. On average rev-vdW-DF2 put the 7 from the gas 0.56 eV (77%) too low, the 5 splittings on the surface 0.29 eV (31%) too low and the 3 recombinations 0.28 eV (22%) too high. In rev-vdW-DF2, 29 differences between them of over 0.2 eV (0.87 on average) were 58% off, and 86% had the right sign. So rev-vdW-DF2 missed our pass mark (0.2 eV and 25%, with differences under 50% off and 85% right in sign). RPBE met it. Trends between faces are barely tested. No measured case had a halogen, a precursor or a large ligand, or was on Mo or a silicide.", "In all 26 whole reactions that were checked against tabulated enthalpies (of metal halides, carbonyls and RuO₄), all four methods put the way from the gaseous precursor to the film too far uphill, by a mean 1.6 to 1.9 eV a molecule (47% to 57% of the mean size). Their spread doesn't show this error, and how it's shared among the steps is unknown.", "A random 162 steps were searched again on PET-MAD alone, about three times as hard and from another seed. In rev-vdW-DF2 its top was over 0.1 eV lower (about 14% of a typical barrier) in 24, and that much higher in 11. Only 10 of the lower ones were converged saddles that lead to the products, and those were at most 0.5 eV lower.", "As a test of the program alone, VASP made r²SCAN+rVV10 single points on the same structures for 1099 steps of smaller fragments without spin. Its barriers differed from our DFT code's by a mean 0.004 eV (0.6% of their mean size), and by at most 0.03."], "outcome": "The top is a saddle that was converged on DFT's forces, with a negative curvature along its mode. DFT relaxations from its two sides gave the structures before and after it. Those could stop at 0.05 eV/Å, so either may be a shelf and no true minimum.", "top_above_the_reactants_eV": {"rev-vdW-DF2": 0.8, "r²SCAN+rVV10": 0.82, "optB88-vdW": 0.81, "RPBE": 0.84, "range": "0.04 eV, 5% of their mean size (0.02 eV without RPBE)"}, "reaction_energy_eV": {"rev-vdW-DF2": 0.15, "r²SCAN+rVV10": 0.18, "optB88-vdW": 0.17, "RPBE": 0.44, "range": "0.29 eV, 123% of their mean size (0.03 eV without RPBE)", "signs": "agree"}, "rates": {"about": "By transition-state theory, at kT/h over the highest in free energy of the top and the two sides, with no tunnelling, diffusion or count of equivalent paths. Where two fragments meet, a constant is per site, and is to be multiplied by both coverages. The adsorbate's atoms vibrate harmonically on a rigid slab, with imaginary modes and those under 50 cm⁻¹ raised to that, which understates the entropy of what is loosely bound.", "°C": [200, 300, 400], "forward": {"rev-vdW-DF2_zero_point_change_to_the_top_eV": -0.13, "rev-vdW-DF2_prefactor_over_the_top_at_300_°C_per_s": "4.9e+12", "log10_rate_constant_per_s": {"rev-vdW-DF2": [5.5, 6.8, 7.7], "r²SCAN+rVV10": [5.3, 6.6, 7.6], "optB88-vdW": [5.4, 6.7, 7.7], "RPBE": [5.1, 6.5, 7.5], "range": [0.4, 0.3, 0.2], "range_without_RPBE": [0.2, 0.2, 0.1]}}, "backward": {"rev-vdW-DF2_zero_point_change_to_the_top_eV": 0.03, "rev-vdW-DF2_prefactor_over_the_top_at_300_°C_per_s": "2.4e+13", "log10_rate_constant_per_s": {"rev-vdW-DF2": [6.1, 7.4, 8.3], "r²SCAN+rVV10": [6.2, 7.5, 8.4], "optB88-vdW": [6.2, 7.5, 8.4], "RPBE": [8.8, 9.6, 10.2], "range": [2.7, 2.2, 1.9], "range_without_RPBE": [0.1, 0.1, 0.1]}}}, "in_rev-vdW-DF2": {"apart": {"Ti(CH3CH(CH2)CH3)Br3*": "Ti to 4 Al and 1 Ti; Br to 1 Al (×3); C to 1 Al", "Ti(CH3C(CH2)CH3)Br3*": "Ti to 4 Al and 1 Ti; Br to 1 Al (×3); C to 1 Al (×2)", "H*": "H to 1 Al and 2 Ti"}, "along_the_path": {"before": {"eV_against_the_top_on_the_structures_mesh": -0.05, "parting_C8–H9_Å": 1.24, "bonded": "Ti to 4 Al and 1 Ti; Br to 1 Al (×3)"}, "top": {"eV_against_the_top_on_the_structures_mesh": 0.0, "parting_C8–H9_Å": 1.5, "bonded": "Ti to 4 Al and 1 Ti; Br to 1 Al (×3); H to 1 Al"}, "after": {"eV_against_the_top_on_the_structures_mesh": -0.51, "parting_C8–H9_Å": 2.87, "bonded": "Ti to 4 Al and 1 Ti; Br to 1 Al (×3); H to 1 Al"}}, "at_the_top": {"bonds_to_the_slab_Å": {"Ti1–Al(s)": [2.86, 3.04, 3.05, 3.11], "Ti1–Ti(s)": [2.96], "Br2–Al(s)": [2.46], "Br3–Al(s)": [2.46], "Br4–Al(s)": [2.5], "H9–Al(s)": [1.94]}, "own_bonds_Å": {"Ti1–Br2": 2.69, "Ti1–Br3": 2.75, "Ti1–Br4": 2.68, "Ti1–C5": 2.35, "Ti1–C8": 2.64, "C5–C8": 1.42, "Ti1–H9": 1.88, "C8–C10": 1.52, "C8–C14": 1.52}, "bader_charge_e": -1.41, "bader_charges_e": {"Ti1": 1.32, "Br2": -0.72, "Br3": -0.73, "Br4": -0.73, "C5": -0.23, "C8": -0.04, "C10": 0.02, "C14": 0.02}, "work_function_eV": {"clean": 4.29, "with_it": 4.27}, "d_band_centre_of_the_bonded_atoms_when_clean_eV": 1.13, "largest_move_of_a_slab_atom_Å": 0.21, "wavenumbers_cm-1": "485i 29 40 47 79 89 92 100 109 121 126 131 152 163 182 197 204 231 239 259 393 402 412 584 704 772 820 884 916 946 1005 1017 1107 1235 1323 1345 1361 1415 1419 1424 1429 1448 1476 2921 2933 2976 2986 3045 3052 3054 3138", "structure_Å": "Ti1 0.00 0.00 1.77; Br2 -1.62 -2.04 2.47; Br3 1.92 1.85 2.42; Br4 1.90 -1.65 2.69; C5 -0.51 0.54 3.99; H6 -0.80 -0.39 4.47; H7 0.38 1.02 4.41; C8 -1.53 1.36 3.43; H9 -1.47 1.15 1.94; C10 -2.99 0.97 3.60; H11 -3.14 -0.11 3.57; H12 -3.62 1.44 2.83; H13 -3.32 1.34 4.59; C14 -1.34 2.87 3.43; H15 -0.33 3.18 3.15; H16 -1.55 3.23 4.45; H17 -2.06 3.36 2.75; Ti(s) 0.15 -0.19 -1.18; Al(s) 2.17 -1.60 0.21; Al(s) -1.97 -1.59 0.08; Al(s) 2.22 1.20 0.06; Al(s) -1.95 1.21 0.07"}}, "notes": ["Past the top further bonds part, to give TiHBr3* + CH3C(CH2)CH3*, so the path doesn't end at the equation's products, and any backward rate follows only from detailed balance."], "run_times": ["a search for a fragment's poses with the learned potential PET-MAD (101 atoms): 392 s on 16 vCPUs (AMD EPYC).", "a search for a step's saddles with the learned potential PET-MAD (101 atoms): 1,238 s on 16 vCPUs (AMD EPYC).", "rev-vdW-DF2 search for a saddle and its ends in our DFT code, with the learned potential PET-MAD choosing the steps, 2 runs (101 atoms): 1,338 to 2,256 s each on 16 vCPUs (AMD EPYC, Intel Xeon).", "rev-vdW-DF2 relaxation of a slab in our DFT code (84 atoms): 24 s on 16 vCPUs (AMD EPYC).", "rev-vdW-DF2 single point on a slab in our DFT code, with a search for lower electronic states, 2 runs (84 atoms): 22 to 315 s each on 16 vCPUs (AMD EPYC).", "r²SCAN+rVV10 single point on a slab in our DFT code, with a search for lower electronic states, 2 runs (84 to 101 atoms): 122 to 461 s each on 16 vCPUs (AMD EPYC, Intel Xeon).", "optB88-vdW single point on a slab in our DFT code, with a search for lower electronic states, 2 runs (84 to 101 atoms): 37 to 68 s each on 16 vCPUs (AMD EPYC).", "RPBE single point on a slab in our DFT code, with a search for lower electronic states, 2 runs (84 to 101 atoms): 27 to 168 s each on 16 vCPUs (AMD EPYC, Intel Xeon).", "searches for saddles and their ends with a learned potential, and not DFT (101 atoms): 14 s on one shared H100.", "rev-vdW-DF2 single point on a slab in our DFT code, with a search for lower electronic states (101 atoms): 715 s on 32 vCPUs (Intel Xeon).", "rev-vdW-DF2 force constants of an adsorbate by finite differences in our DFT code, 3 runs (101 atoms): 767 to 2,960 s each on 16 vCPUs (AMD EPYC, Intel Xeon)."]}